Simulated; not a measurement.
{"material": "Ge₀.₉₃₇₅Sn₀.₀₆₂₅/Si₀.₁₂₅Ge₀.₇₈₁₂₅Sn₀.₀₉₃₇₅ on Ge(001)", "family": "junctions of silicon, germanium and tin", "design": {"substrate": "Ge", "face": "001", "first": "Ge0.9375Sn0.0625", "second": "Si0.125Ge0.78125Sn0.09375"}, "junction": "Ge₀.₉₃₇₅Sn₀.₀₆₂₅/Si₀.₁₂₅Ge₀.₇₈₁₂₅Sn₀.₀₉₃₇₅ on Ge(001)", "substrate": "Ge", "face": "001", "method": "VASP. Each layer is strained to the substrate's lattice and relaxed in r²SCAN+rVV10. Its band edges are HSE06's, plus the shift that spin–orbit coupling gives the valence edge in r²SCAN. A superlattice of the two, relaxed in r²SCAN, lines them up. An alloy's conduction edge is the centre of its lowest unfolded valley. Its valence edge comes from the centre of its cell's three top levels, split again by the standard three-band formula, with its parents' calculated splitting under this strain and the cell's own strength of spin–orbit coupling.", "check_against_measurements": {"summary": "Against 19 measured junctions on (001), the barrier for holes missed by 0.10 eV on average, which passed narrowly. Most were measured by only one laboratory each, 17 have pure silicon as one side, and only three differ in tin, by up to 10%. The four barriers for electrons all join silicon to alloys with at most 35% germanium, so those in germanium-rich or tin alloys are unchecked, as are junctions of germanium with its tin alloys, the (110) face and the gaps.", "properties": {"barrier for holes": {"bar": "met", "least_change_taken_as_resolved": "0.2 eV"}, "barrier for electrons": {"bar": "missed, with only four measured junctions against the six needed, though those were 0.05 eV off on average", "least_change_taken_as_resolved": "0.2 eV"}}}, "limits": "The atoms are at rest and the interfaces abrupt. Each layer is taken as coherent and uniform, whether or not it could be grown so. This method's gaps are mostly too small, by up to about 0.3 eV in cubic III–V compounds, 0.5 in cubic II–VI ones and 0.9 in ZnO, so it can close a narrow gap that is really open. Against the centre of the top levels in cells of 256 atoms, in r²SCAN without spin–orbit coupling, an alloy's valence edge was mostly within 0.04 eV, but up to 0.12 too low in alloys of very unlike anions, whose highest, partly localised level lay up to 0.18 above it. The small cell also mixes the valleys, so the conduction edge can lie 0.3 eV above the cell's lowest level, and is then uncertain by about 0.1.", "definition": "A barrier is the step in energy that a carrier meets in passing from the first layer into the second, as the mean of the superlattice's two interfaces. For electrons it is the second layer's conduction edge less the first's, and for holes the first layer's valence edge less the second's.", "barriers_eV": {"HSE06": {"electrons": 0.055, "holes": 0.043}, "HSE06 with spin–orbit coupling": {"electrons": 0.055, "holes": 0.045}}, "alignment_as_calculated": "of type I, with both carriers in the first layer, though its smaller barrier is near enough to zero for the method's error to change the type", "first_layer": {"material": "Ge0.9375Sn0.0625", "cell": "one special quasirandom structure of 32 atoms", "unstrained_a_by_Vegards_law_A": 5.705, "mean_strain_in_plane_percent": -0.96, "strain_along_growth_axis_percent": 0.88, "mean_tensile_stress_in_plane_GPa": -1.5, "mean_bond_lengths_A": {"Ge–Ge": 2.447, "Ge–Sn": 2.57}, "band_gap_eV": {"HSE06": 0.653, "HSE06 with spin–orbit coupling": 0.546}, "HSE06_valleys_above_conduction_edge_eV": {"L": [0.0, 0.01, 0.01, 0.0], "Γ": [0.0], "Δ": [0.22, 0.22, 0.38], "X": [0.34, 0.39, 0.52]}, "splitting_of_top_two_valence_bands_from_its_parents_under_this_strain_eV": 0.082, "small_cells_own_highest_level_above_the_valence_edge_eV": 0.011, "structure_before_relaxing": {"cell_A": [[7.99, 0.0, 0.0], [0.0, 7.99, 0.0], [0.0, 0.0, 11.514]], "symbols": ["Ge", "Ge", "Ge", "Ge", "Ge", "Ge", "Ge", "Ge", "Ge", "Ge", "Ge", "Ge", "Ge", "Ge", "Ge", "Ge", "Ge", "Ge", "Ge", "Ge", "Ge", "Sn", "Ge", "Ge", "Ge", "Ge", "Ge", "Ge", "Ge", "Ge", "Ge", "Sn"], "positions_A": [[0.0, 0.0, 0.72], [1.998, 0.0, 2.159], [1.998, 1.998, 3.598], [0.0, 1.998, 5.038], [0.0, 0.0, 6.477], [1.998, 0.0, 7.916], [1.998, 1.998, 9.355], [0.0, 1.998, 10.795], [0.0, 3.995, 0.72], [1.998, 3.995, 2.159], [1.998, 5.993, 3.598], [0.0, 5.993, 5.038], [0.0, 3.995, 6.477], [1.998, 3.995, 7.916], [1.998, 5.993, 9.355], [0.0, 5.993, 10.795], [3.995, 0.0, 0.72], [5.993, 0.0, 2.159], [5.993, 1.998, 3.598], [3.995, 1.998, 5.038], [3.995, 0.0, 6.477], [5.993, 0.0, 7.916], [5.993, 1.998, 9.355], [3.995, 1.998, 10.795], [3.995, 3.995, 0.72], [5.993, 3.995, 2.159], [5.993, 5.993, 3.598], [3.995, 5.993, 5.038], [3.995, 3.995, 6.477], [5.993, 3.995, 7.916], [5.993, 5.993, 9.355], [3.995, 5.993, 10.795]]}, "structure_after_relaxing": {"cell_A": [[7.99, 0.0, 0.0], [0.0, 7.99, 0.0], [0.0, 0.0, 11.511]], "symbols": ["Ge", "Ge", "Ge", "Ge", "Ge", "Ge", "Ge", "Ge", "Ge", "Ge", "Ge", "Ge", "Ge", "Ge", "Ge", "Ge", "Ge", "Ge", "Ge", "Ge", "Ge", "Sn", "Ge", "Ge", "Ge", "Ge", "Ge", "Ge", "Ge", "Ge", "Ge", "Sn"], "positions_A": [[0.002, 0.001, 0.717], [1.983, 0.017, 2.181], [1.981, 2.015, 3.597], [0.015, 2.013, 5.012], [0.079, 0.014, 6.373], [1.977, 0.02, 7.878], [1.995, 2.0, 9.352], [0.015, 2.014, 10.815], [0.02, 3.995, 0.738], [1.982, 3.98, 2.182], [1.997, 5.977, 3.576], [0.015, 5.974, 5.012], [0.0, 3.975, 6.456], [1.981, 3.98, 7.89], [1.915, 5.997, 9.266], [0.024, 5.976, 10.805], [3.996, 0.086, 0.798], [6.01, 0.017, 2.181], [6.009, 1.998, 3.618], [3.978, 2.013, 5.013], [3.909, -0.001, 6.396], [6.004, 0.015, 7.895], [5.988, 2.08, 9.439], [3.975, 2.018, 10.827], [3.981, 3.916, 0.821], [6.011, 3.98, 2.182], [5.992, 5.993, 3.597], [3.978, 5.976, 5.013], [3.995, 3.993, 6.477], [6.009, 3.971, 7.9], [6.085, 5.9, 9.352], [3.98, 5.982, 10.81]]}}, "second_layer": {"material": "Si0.125Ge0.78125Sn0.09375", "cell": "one special quasirandom structure of 32 atoms", "unstrained_a_by_Vegards_law_A": 5.706, "mean_strain_in_plane_percent": -0.98, "strain_along_growth_axis_percent": 0.75, "mean_tensile_stress_in_plane_GPa": -1.4, "mean_bond_lengths_A": {"Ge–Ge": 2.449, "Ge–Sn": 2.567, "Si–Ge": 2.413, "Si–Si": 2.376, "Si–Sn": 2.555, "Sn–Sn": 2.695}, "band_gap_eV": {"HSE06": 0.751, "HSE06 with spin–orbit coupling": 0.646}, "HSE06_valleys_above_conduction_edge_eV": {"L": [0.01, 0.01, 0.02, 0.0], "Δ": [0.08, 0.08, 0.19], "X": [0.16, 0.23, 0.26], "Γ": [0.2]}, "splitting_of_top_two_valence_bands_from_its_parents_under_this_strain_eV": 0.082, "small_cells_own_highest_level_above_the_valence_edge_eV": 0.02, "structure_before_relaxing": {"cell_A": [[7.99, 0.0, 0.0], [0.0, 7.99, 0.0], [0.0, 0.0, 11.518]], "symbols": ["Ge", "Ge", "Ge", "Ge", "Ge", "Ge", "Ge", "Ge", "Ge", "Si", "Si", "Ge", "Sn", "Sn", "Ge", "Ge", "Ge", "Ge", "Ge", "Si", "Ge", "Ge", "Ge", "Si", "Ge", "Ge", "Ge", "Sn", "Ge", "Ge", "Ge", "Ge"], "positions_A": [[0.0, 0.0, 0.72], [1.998, 0.0, 2.16], [1.998, 1.998, 3.599], [0.0, 1.998, 5.039], [0.0, 0.0, 6.479], [1.998, 0.0, 7.919], [1.998, 1.998, 9.359], [0.0, 1.998, 10.798], [0.0, 3.995, 0.72], [1.998, 3.995, 2.16], [1.998, 5.993, 3.599], [0.0, 5.993, 5.039], [0.0, 3.995, 6.479], [1.998, 3.995, 7.919], [1.998, 5.993, 9.359], [0.0, 5.993, 10.798], [3.995, 0.0, 0.72], [5.993, 0.0, 2.16], [5.993, 1.998, 3.599], [3.995, 1.998, 5.039], [3.995, 0.0, 6.479], [5.993, 0.0, 7.919], [5.993, 1.998, 9.359], [3.995, 1.998, 10.798], [3.995, 3.995, 0.72], [5.993, 3.995, 2.16], [5.993, 5.993, 3.599], [3.995, 5.993, 5.039], [3.995, 3.995, 6.479], [5.993, 3.995, 7.919], [5.993, 5.993, 9.359], [3.995, 5.993, 10.798]]}, "structure_after_relaxing": {"cell_A": [[7.99, 0.0, 0.0], [0.0, 7.99, 0.0], [0.0, 0.0, 11.497]], "symbols": ["Ge", "Ge", "Ge", "Ge", "Ge", "Ge", "Ge", "Ge", "Ge", "Si", "Si", "Ge", "Sn", "Sn", "Ge", "Ge", "Ge", "Ge", "Ge", "Si", "Ge", "Ge", "Ge", "Si", "Ge", "Ge", "Ge", "Sn", "Ge", "Ge", "Ge", "Ge"], "positions_A": [[-0.013, 0.017, 0.733], [2.008, -0.003, 2.129], [2.042, 2.009, 3.57], [-0.005, 1.906, 4.922], [0.011, 0.007, 6.448], [1.989, 0.029, 7.933], [2.021, 1.896, 9.491], [-0.012, 1.985, 10.817], [0.029, 3.977, 0.732], [1.99, 3.997, 2.149], [1.936, 5.981, 3.456], [0.024, 6.098, 4.885], [-0.076, 4.009, 6.38], [2.072, 3.974, 8.008], [2.011, 6.1, 9.437], [-0.017, 6.006, 10.81], [4.008, 0.028, 0.722], [5.982, 0.024, 2.112], [5.951, 1.963, 3.577], [4.008, 1.975, 5.014], [3.986, 0.103, 6.514], [6.0, 0.019, 7.915], [5.964, 1.981, 9.414], [3.999, 1.972, 10.836], [3.964, 3.973, 0.725], [6.0, 3.971, 2.134], [6.054, 6.022, 3.468], [3.979, 5.996, 4.991], [4.082, 3.871, 6.444], [5.925, 3.971, 7.996], [5.968, 6.005, 9.361], [4.004, 6.023, 10.831]]}}, "superlattice_before_relaxing": {"cell_A": [[7.99, 0.0, 0.0], [0.0, 7.99, 0.0], [0.0, 0.0, 34.512]], "symbols": ["Ge", "Ge", "Ge", "Ge", "Ge", "Ge", "Ge", "Ge", "Ge", "Ge", "Ge", "Ge", "Ge", "Ge", "Ge", "Ge", "Ge", "Ge", "Ge", "Ge", "Ge", "Sn", "Ge", "Ge", "Ge", "Ge", "Ge", "Ge", "Ge", "Ge", "Ge", "Sn", "Ge", "Ge", "Ge", "Ge", "Ge", "Ge", "Ge", "Ge", "Ge", "Ge", "Ge", "Ge", "Ge", "Ge", "Ge", "Ge", "Ge", "Ge", "Ge", "Ge", "Ge", "Ge", "Ge", "Ge", "Ge", "Si", "Si", "Ge", "Sn", "Sn", "Ge", "Ge", "Ge", "Ge", "Ge", "Si", "Ge", "Ge", "Ge", "Si", "Ge", "Ge", "Ge", "Sn", "Ge", "Ge", "Ge", "Ge", "Ge", "Ge", "Ge", "Ge", "Ge", "Si", "Si", "Ge", "Ge", "Ge", "Ge", "Si", "Ge", "Ge", "Ge", "Sn"], "positions_A": [[0.002, 0.001, 0.717], [1.983, 0.017, 2.181], [1.981, 2.015, 3.597], [0.015, 2.013, 5.012], [0.079, 0.014, 6.373], [1.977, 0.02, 7.878], [1.995, 2.0, 9.352], [0.015, 2.014, 10.815], [0.02, 3.995, 0.738], [1.982, 3.98, 2.182], [1.997, 5.977, 3.576], [0.015, 5.974, 5.012], [0.0, 3.975, 6.456], [1.981, 3.98, 7.89], [1.915, 5.997, 9.266], [0.024, 5.976, 10.805], [3.996, 0.086, 0.798], [6.01, 0.017, 2.181], [6.009, 1.998, 3.618], [3.978, 2.013, 5.013], [3.909, 7.989, 6.396], [6.004, 0.015, 7.895], [5.988, 2.08, 9.439], [3.975, 2.018, 10.827], [3.981, 3.916, 0.821], [6.011, 3.98, 2.182], [5.992, 5.993, 3.597], [3.978, 5.976, 5.013], [3.995, 3.993, 6.477], [6.009, 3.971, 7.9], [6.085, 5.9, 9.352], [3.98, 5.982, 10.81], [0.002, 0.001, 12.228], [1.983, 0.017, 13.692], [1.981, 2.015, 15.108], [0.015, 2.013, 16.523], [0.02, 3.995, 12.249], [1.982, 3.98, 13.693], [1.997, 5.977, 15.087], [0.015, 5.974, 16.523], [3.996, 0.086, 12.308], [6.01, 0.017, 13.692], [6.009, 1.998, 15.129], [3.978, 2.013, 16.524], [3.981, 3.916, 12.332], [6.011, 3.98, 13.692], [5.992, 5.993, 15.108], [3.978, 5.976, 16.524], [7.977, 0.017, 17.999], [2.008, 7.988, 19.395], [2.042, 2.009, 20.836], [7.985, 1.906, 22.189], [0.011, 0.007, 23.714], [1.989, 0.029, 25.199], [2.021, 1.896, 26.757], [7.978, 1.985, 28.083], [0.029, 3.977, 17.998], [1.99, 3.997, 19.415], [1.936, 5.981, 20.722], [0.024, 6.098, 22.151], [7.915, 4.009, 23.646], [2.072, 3.974, 25.274], [2.011, 6.1, 26.703], [7.974, 6.006, 28.076], [4.008, 0.028, 17.988], [5.982, 0.024, 19.378], [5.951, 1.963, 20.843], [4.008, 1.975, 22.28], [3.986, 0.103, 23.78], [6.0, 0.019, 25.181], [5.964, 1.981, 26.68], [3.999, 1.972, 28.102], [3.964, 3.973, 17.991], [6.0, 3.971, 19.4], [6.054, 6.022, 20.734], [3.979, 5.996, 22.257], [4.082, 3.871, 23.71], [5.925, 3.971, 25.262], [5.968, 6.005, 26.627], [4.004, 6.023, 28.097], [7.977, 0.017, 29.496], [2.008, 7.988, 30.892], [2.042, 2.009, 32.333], [7.985, 1.906, 33.686], [0.029, 3.977, 29.495], [1.99, 3.997, 30.912], [1.936, 5.981, 32.219], [0.024, 6.098, 33.648], [4.008, 0.028, 29.485], [5.982, 0.024, 30.875], [5.951, 1.963, 32.34], [4.008, 1.975, 33.778], [3.964, 3.973, 29.488], [6.0, 3.971, 30.897], [6.054, 6.022, 32.231], [3.979, 5.996, 33.754]]}, "superlattice_after_relaxing": {"cell_A": [[7.99, 0.0, 0.0], [0.0, 7.99, 0.0], [0.0, 0.0, 34.512]], "symbols": ["Ge", "Ge", "Ge", "Ge", "Ge", "Ge", "Ge", "Ge", "Ge", "Ge", "Ge", "Ge", "Ge", "Ge", "Ge", "Ge", "Ge", "Ge", "Ge", "Ge", "Ge", "Sn", "Ge", "Ge", "Ge", "Ge", "Ge", "Ge", "Ge", "Ge", "Ge", "Sn", "Ge", "Ge", "Ge", "Ge", "Ge", "Ge", "Ge", "Ge", "Ge", "Ge", "Ge", "Ge", "Ge", "Ge", "Ge", "Ge", "Ge", "Ge", "Ge", "Ge", "Ge", "Ge", "Ge", "Ge", "Ge", "Si", "Si", "Ge", "Sn", "Sn", "Ge", "Ge", "Ge", "Ge", "Ge", "Si", "Ge", "Ge", "Ge", "Si", "Ge", "Ge", "Ge", "Sn", "Ge", "Ge", "Ge", "Ge", "Ge", "Ge", "Ge", "Ge", "Ge", "Si", "Si", "Ge", "Ge", "Ge", "Ge", "Si", "Ge", "Ge", "Ge", "Sn"], "positions_A": [[0.016, -0.01, 0.679], [1.989, 0.018, 2.15], [1.98, 2.022, 3.558], [0.014, 2.014, 4.979], [0.079, 0.012, 6.344], [1.977, 0.02, 7.855], [1.996, 1.999, 9.34], [0.017, 2.014, 10.808], [0.002, 4.002, 0.688], [1.99, 3.975, 2.113], [2.006, 5.967, 3.53], [0.017, 5.973, 4.971], [-0.001, 3.977, 6.428], [1.981, 3.98, 7.871], [1.917, 5.999, 9.252], [0.026, 5.977, 10.799], [3.984, 0.107, 0.736], [6.005, 0.011, 2.125], [6.01, 1.992, 3.575], [3.98, 2.014, 4.978], [3.908, 7.99, 6.368], [6.003, 0.014, 7.876], [5.988, 2.081, 9.429], [3.974, 2.02, 10.828], [4.001, 3.885, 0.744], [6.006, 3.981, 2.144], [5.985, 5.995, 3.558], [3.978, 5.972, 4.985], [3.997, 3.991, 6.454], [6.01, 3.971, 7.883], [6.085, 5.899, 9.343], [3.979, 5.982, 10.809], [-0.002, 0.002, 12.228], [1.981, 0.016, 13.693], [1.977, 1.997, 15.132], [0.014, 2.006, 16.562], [0.027, 3.995, 12.249], [1.975, 3.981, 13.724], [1.989, 5.995, 15.113], [0.007, 5.987, 16.563], [4.002, 0.087, 12.315], [6.014, 0.021, 13.712], [6.015, 2.014, 15.147], [3.982, 2.019, 16.542], [3.972, 3.918, 12.343], [6.017, 3.979, 13.688], [6.002, 5.982, 15.115], [3.99, 5.977, 16.529], [8.004, 0.019, 17.96], [2.016, 7.982, 19.382], [2.047, 2.006, 20.831], [7.981, 1.902, 22.179], [0.01, 0.013, 23.723], [1.992, 0.031, 25.21], [2.026, 1.89, 26.78], [7.976, 1.979, 28.1], [0.034, 3.977, 18.002], [1.987, 4.005, 19.424], [1.933, 5.986, 20.728], [0.019, 6.107, 22.155], [7.912, 4.007, 23.648], [2.075, 3.972, 25.287], [2.015, 6.104, 26.723], [7.971, 6.009, 28.094], [3.982, -0.003, 17.918], [5.976, 0.021, 19.315], [5.946, 1.951, 20.818], [4.011, 1.971, 22.278], [3.986, 0.102, 23.784], [5.998, 0.02, 25.191], [5.959, 1.976, 26.699], [4.002, 1.958, 28.138], [3.963, 4.004, 18.009], [6.004, 3.977, 19.402], [6.055, 6.039, 20.719], [3.982, 5.999, 22.255], [4.085, 3.87, 23.712], [5.922, 3.969, 25.276], [5.965, 6.009, 26.644], [4.007, 6.035, 28.131], [7.966, 0.017, 29.528], [1.98, 7.987, 30.943], [2.021, 2.03, 32.365], [7.998, 2.006, 33.788], [0.029, 3.975, 29.505], [1.987, 3.995, 30.92], [1.914, 5.958, 32.244], [0.036, 5.979, 33.737], [4.017, 0.027, 29.563], [6.008, 0.024, 30.97], [5.968, 2.01, 32.405], [3.988, 2.005, 33.792], [3.963, 3.971, 29.503], [5.999, 3.969, 30.906], [6.073, 5.978, 32.29], [3.961, 5.984, 33.758]]}, "run_times": ["r²SCAN+rVV10 relaxation of a strained layer in VASP, 2 runs (32 atoms): 1,551 to 2,229 s each on 16 vCPUs (AMD EPYC).", "r²SCAN and HSE06 levels of a strained layer in VASP, 2 runs (32 atoms): 2,617 to 3,013 s each on 16 vCPUs (AMD EPYC).", "r²SCAN levels of a strained layer, without and with spin–orbit coupling, in VASP, 2 runs (32 atoms): 700 to 853 s each on 16 vCPUs (AMD EPYC, Intel Xeon).", "r²SCAN relaxation of the superlattice in VASP (96 atoms): 2,727 s on 60 vCPUs (AMD EPYC)."]}